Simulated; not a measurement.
{"formula": "Cs3Rb3VI8", "space_group": "R-3m", "property": "orbital make-up of the electronic states", "method": {"name": "r²SCAN+U+rVV10 (U = 1 eV on V), with Löwdin's projections of the states", "program": "our DFT code", "known_error": "In our tests on eleven compounds of Cr to Ni, VASP's U, which acts on other orbitals than our DFT code's, gave the d states 1 to 9 points more of the valence edge, in one made the lowest empty state another band's, and moved the d states' centre up by up to 0.4 eV and the anion's p down by up to 0.6 in the five where those were compared, while another choice of orbitals often changes a share by 10 to 60% of itself."}, "notes": ["Our DFT code projects the states on free atoms' orbitals, made orthogonal by Löwdin's method, and our own script averages over energy, so counts and shares are approximate.", "A shell's centre is the mean energy of the middle 80% of its filled states, over all its element's atoms, and its marks are the means around their 10% and 90% points. Its count includes its share of the bonds, so a formally empty shell has one too.", "Energies are from the valence-band top, and states are counted down to −17 eV. A shell may have gaps between its marks, so its centre is a mean and needn't be a level. Weight in a distant band can pull a mark far out, and the centre too.", "The U lowers the filled states of the shell that it acts on and raises the empty ones, so these figures depend on its size.", "The shares of the highest filled and the lowest empty state are means over any states that are degenerate with them. Those within 0.3 eV can differ, since a flatter band nearby can outweigh that state.", "The rest of the states lies in shells that aren't named, such as most elements' outer s, or in no orbital, as between the atoms. Most metals' empty p shells aren't projected on, so their neighbours' counts and shares take in part of that weight.", "The empty d shell of Cs isn't projected on, so the other atoms' shares take in part of that weight.", "These states are calculated without spin–orbit coupling, which would split Cs 5p, I 5p and Rb 4p.", "The remaining notes are on the crystal's structure and ground state.", "In our tests on five chlorides and bromides, the gap in r²SCAN with a U was up to 1.5 eV too narrow.", "r²SCAN+U+rVV10 can choose the wrong magnetic order, or give one to a crystal that really has none."], "caution": "The crystal's structure or ground state is in some doubt; see the notes after the results.", "structure": {"cell": {"a": 10.235, "c": 26.214}, "sites": [["Cs", "9d", 0.5, 0, 0.5], ["Rb", "9e", 0.5, 0, 0], ["V", "3a", 0, 0, 0], ["I", "6c", 0, 0, 0.2553], ["I", "18h", 0.1361, 0.8639, 0.0644]], "relaxed_in": "r²SCAN+U+rVV10 (U = 1 eV on V)", "starting_structure": "a calculated one from the Alexandria database"}, "values": {"filled_shells": {"Cs 5p": {"electrons_per_atom": 6.0, "centre_eV": -7.98, "lower_mark_eV": -8.1, "upper_mark_eV": -7.9}, "Rb 4p": {"electrons_per_atom": 6.0, "centre_eV": -10.44, "lower_mark_eV": -10.6, "upper_mark_eV": -10.4}, "V 3d": {"electrons_per_atom": 3.6, "centre_eV": -0.53, "lower_mark_eV": -2.2, "upper_mark_eV": 0.0}, "I 5p": {"electrons_per_atom": 5.7, "centre_eV": -1.56, "lower_mark_eV": -2.4, "upper_mark_eV": -0.9}}, "shares_within_0.3_eV_of_the_valence_band_top_percent": {"V 3d": 81, "I 5p": 17, "the rest": 2}, "shares_within_0.3_eV_of_the_conduction_band_bottom_percent": {"V 3d": 76, "I 5p": 13, "the rest": 10}, "shares_of_the_highest_filled_state_percent": {"V 3d": 79, "I 5p": 20, "the rest": 1}, "shares_of_the_lowest_empty_state_percent": {"V 3d": 69, "I 5p": 10, "the rest": 21}, "other_spins_edge_below_the_valence_band_top_eV": 0.82, "other_spins_edge_above_the_conduction_band_bottom_eV": 0.36, "top_and_bottom_have_opposite_spins": false}, "ground_state": {"method": "r²SCAN+U+rVV10", "program": "our DFT code", "energy_above_hull_meV_per_atom": 67, "magnetic_order": "ferromagnetic", "kind_of_order_is_decided_in_this_method": false}, "notes_on_the_results": {"notes": ["The highest energy at which Cs 5p holds most of the states is −7.85 eV, and the next band begins 4.55 eV above that. The highest energy at which Rb 4p holds most of the states is −10.30 eV, and the next band begins 2.20 eV above that.", "The remaining notes are on the crystal's structure and ground state.", "The magnetic order is undecided, since the lowest states are too close to rank with confidence. The spins lie 10.2 Å or more apart and hardly couple, so they would be paramagnetic at all but the lowest temperatures.", "The gap depends on the order: in r²SCAN+U+rVV10 and on the same k-points, another state, with opposed spins and no net moment, has a gap that is 0.05 eV wider."]}, "run_times": {"this_property": ["Our DFT code, r²SCAN+U+rVV10 single point with density of states (15 atoms, 3×3×3 k-mesh, 7×7×7 k-mesh for the density of states, spin-polarised): 1.8 min on 16 vCPUs (Intel Xeon)."]}}